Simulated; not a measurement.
{"formula": "LiCa4F10", "space_group": "C2/m", "property": "band gap", "method": {"name": "HSE06, without phonons or spin–orbit coupling", "program": "dft", "known_error": "We have no test on such magnets, and in our tests on 44 magnetic insulators of 3d metals HSE06 missed the measured gap by 0.7 eV on average."}, "notes": ["Coordinates of k are in the reciprocal axes of the conventional cell.", "The remaining notes are on the crystal's structure and ground state.", "r²SCAN can choose the wrong magnetic order, or give one to a crystal that really has none."], "caution": "The crystal's structure or ground state is in some doubt; see the notes after the results.", "values": {"band_gap_eV": 3.74, "gap_type": "direct", "valence_top_at": "zone-boundary point k = (1, 0, −0.5)", "conduction_bottom_at": "zone-boundary point k = (1, 0, −0.5)", "least_direct_gap_eV": 3.74, "sizes_of_the_largest_moments_within_atomic_spheres_μB": {"F": 0.48}}, "structure": {"cell": {"a": 6.667, "b": 3.837, "c": 14.935, "beta": 96.39}, "sites": [["Li", "2a", 0, 0, 0], ["Ca", "4i", 0.1932, 0, 0.6059], ["Ca", "4i", 0.4205, 0, 0.1825], ["F", "4i", 0.0727, 0, 0.1284], ["F", "4i", 0.1532, 0, 0.4471], ["F", "4i", 0.2332, 0, 0.7644], ["F", "4i", 0.3699, 0, 0.0216], ["F", "4i", 0.4603, 0, 0.341]], "relaxed_in": "r²SCAN", "starting_structure": "a calculated one from the Alexandria database"}, "ground_state": {"method": "r²SCAN", "program": "dft", "energy_above_hull_meV_per_atom": 34, "band_gap_eV": 1.95, "magnetic_order": "ferromagnetic", "kind_of_order_is_decided_in_this_method": false}, "notes_on_the_results": {"notes": ["Both edges belong to the minority spin.", "The valence bands are as high at the zone-boundary point k = (0.5, 0.5, −0.5), to within 0.01 eV.", "The remaining notes are on the crystal's structure and ground state.", "The crystal's relaxation began in space group R-3m with 15 atoms in the primitive cell, and didn't keep that symmetry.", "The magnetic order is undecided, since an order that lay near or below parallel spins in rougher runs has no final run on this structure."]}, "run_times": {"this_property": ["HSE06 single point with band energies (15 atoms, 48 k-points, bands at 5 k-points, spin-polarised): 49 s on 16 vCPUs (Intel Xeon)."]}}